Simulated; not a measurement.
{"material": "amorphous Mg₀.₇B₀.₃O₀.₉₉N₀.₁₁ on GaN", "family": "amorphous insulators on GaN and silicon carbide", "design": {"channel": "GaN", "host": "Mg", "guest": "B", "share": 0.3, "nitrogen": 0.1}, "what": "one cell of amorphous Mg₀.₇B₀.₃O₀.₉₉N₀.₁₁", "formula": "Mg45B19N7O63", "method": "Quenched from the melt with the learned potential PET-MAD, which also gave the vibrations, and relaxed with its cell in r²SCAN (our DFT code). The gap with vibrations is from one snapshot, so its difference from the gap at rest is noisy. A gap is at Γ. It passes over one filled level for every 20 anions, and up to as many empty ones that are spread over fewer than ten atoms. The optical permittivity is from r²SCAN in VASP.", "check_against_measurements": {"summary": "Barriers for holes were compared with 18 photoemission values from three groups, mostly of simple oxides on GaN. A change of insulator within one group's values was 0.63 eV off, against 1.03 eV for predicting no change, but among the metal oxides alone it was hardly better than predicting no change. Barriers for electrons failed the same check (1.6 eV off, no better than no change), and oxynitrides, the interface's own dipole and the other properties are unchecked.", "properties": {"barrier for holes": {"bar": "missed, with an error in a change of 0.63 eV, where 0.5 was allowed and predicting no change gives 1.03", "least_change_taken_as_resolved": "0.65 eV"}}, "failed": {"barrier for electrons": "an error in a change of 1.63 eV, against a bar of 0.50 and 1.60 for predicting no change"}}, "known_limit": "Against 12 measured cases on GaN and SiC, ten of this method's conduction edges were within about 0.8 eV, as often high as low. MgO's was about 3 eV too low, and that of an oxide of Al and Ti 1.5 eV too high. So a change in the barrier for electrons between insulators was no better than predicting none.", "caveats": ["By our own rule, a cell is partly crystallised if its cations' strongest Bragg peak is over half a perfect crystal's. Glassy ones have 0.15 to 0.4 of it, and some lie between.", "The hybrid's gaps of these glasses can miss those of real films by about 2 eV either way. Silica's is 9.9 eV against a measured 8.9 (Afanas'ev and Stesmans, 2000), and MgO's barriers on GaN are 2.3 eV for holes and 0.1 for electrons, against a measured 1.2 and 2.8 (Supardan and colleagues, 2019)."], "quench_ps": 15.0, "partly_crystallised": false, "density_g_cm3": 2.618, "optical_permittivity_zz": 2.702, "gap_ev": {"r2scan": 3.816, "hse06": 4.814, "dielectric_dependent_pbe0": 6.634, "dielectric_dependent_pbe0_with_vibrations": 6.254}, "cations": {"B": {"anions_around": 2.842, "median_bond_angstrom": 1.38}, "Mg": {"anions_around": 4.778, "median_bond_angstrom": 2.051}}, "largest_force_left_ev_angstrom": 0.043, "structure_from_learned_potential": {"lattice_angstrom": [[11.527, 0.0, 0.0], [0.0, 11.527, 0.0], [0.0, 0.0, 11.527]], "sites_fractional": [["O", 0.5078, 0.7548, 0.5999], ["O", 0.0215, 0.8375, 0.2104], ["O", 0.4976, 0.0067, 0.0111], ["Mg", 0.7085, 0.903, 0.2403], ["O", 0.182, 0.3448, 0.2555], ["Mg", 0.7378, 0.4655, 0.4259], ["B", 0.619, 0.7701, 0.6446], ["Mg", 0.4991, 0.0712, 0.3219], ["Mg", 0.2754, 0.2595, 0.9353], ["O", 0.9811, 0.9479, 0.9974], ["O", 0.1256, 0.0677, 0.3833], ["B", 0.1397, 0.6085, 0.9932], ["Mg", 0.8476, 0.017, 0.0686], ["O", 0.3326, 0.1112, 0.8962], ["B", 0.9479, 0.8945, 0.281], ["Mg", 0.1018, 0.492, 0.2286], ["O", 0.962, 0.566, 0.5844], ["B", 0.5713, 0.9806, 0.0988], ["O", 0.3286, 0.2293, 0.1095], ["Mg", 0.8081, 0.8082, 0.4883], ["B", 0.4666, 0.559, 0.2048], ["O", 0.0926, 0.7158, 0.0273], ["O", 0.1569, 0.5906, 0.8763], ["O", 0.7173, 0.7747, 0.954], ["O", 0.6756, 0.8688, 0.6093], ["B", 0.5365, 0.2684, 0.7214], ["O", 0.1668, 0.5287, 0.0763], ["O", 0.0277, 0.1248, 0.0912], ["Mg", 0.491, 0.0822, 0.8344], ["O", 0.7657, 0.7582, 0.1625], ["O", 0.5343, 0.9432, 0.2078], ["O", 0.9646, 0.7466, 0.7952], ["B", 0.117, 0.3406, 0.8033], ["Mg", 0.7874, 0.9738, 0.7046], ["Mg", 0.0846, 0.8457, 0.8971], ["O", 0.8548, 0.5239, 0.7957], ["O", 0.7201, 0.4356, 0.6261], ["O", 0.2843, 0.8093, 0.2867], ["Mg", 0.2755, 0.6532, 0.3639], ["Mg", 0.6936, 0.5048, 0.0645], ["Mg", 0.2931, 0.4976, 0.8488], ["Mg", 0.8108, 0.1301, 0.304], ["Mg", 0.6867, 0.6676, 0.3006], ["O", 0.0972, 0.7469, 0.6451], ["O", 0.6722, 0.6888, 0.7161], ["B", 0.9492, 0.2956, 0.4114], ["Mg", 0.5785, 0.9034, 0.4723], ["N", 0.668, 0.0611, 0.4014], ["O", 0.528, 0.6604, 0.2263], ["O", 0.2305, 0.3563, 0.7629], ["N", 0.734, 0.4924, 0.2424], ["N", 0.9493, 0.5665, 0.2481], ["Mg", 0.0312, 0.9619, 0.5115], ["O", 0.6076, 0.3607, 0.4073], ["Mg", 0.2621, 0.9637, 0.3663], ["N", 0.0229, 0.4055, 0.7558], ["B", 0.845, 0.5217, 0.2393], ["Mg", 0.9578, 0.3996, 0.5919], ["Mg", 0.1014, 0.1855, 0.2472], ["Mg", 0.6994, 0.4215, 0.7969], ["O", 0.1072, 0.2694, 0.898], ["O", 0.29, 0.2495, 0.5127], ["Mg", 0.1848, 0.8207, 0.1409], ["O", 0.6591, 0.017, 0.8164], ["O", 0.2668, 0.8418, 0.8629], ["O", 0.1729, 0.9756, 0.0653], ["Mg", 0.6069, 0.8911, 0.9161], ["O", 0.6691, 0.3316, 0.0508], ["O", 0.4689, 0.7825, 0.8848], ["O", 0.7839, 0.6303, 0.4544], ["Mg", 0.5216, 0.3831, 0.9686], ["Mg", 0.4444, 0.3356, 0.4356], ["O", 0.3393, 0.0722, 0.2378], ["O", 0.6164, 0.518, 0.9108], ["B", 0.9838, 0.7989, 0.6858], ["Mg", 0.4302, 0.7979, 0.1969], ["O", 0.426, 0.9846, 0.457], ["Mg", 0.1373, 0.1783, 0.5108], ["O", 0.7073, 0.1988, 0.1947], ["Mg", 0.6687, 0.2977, 0.5521], ["O", 0.9402, 0.8657, 0.3952], ["Mg", 0.8146, 0.676, 0.8547], ["Mg", 0.3023, 0.414, 0.1323], ["B", 0.7033, 0.0932, 0.5041], ["Mg", 0.9547, 0.6996, 0.1339], ["B", 0.7271, 0.2337, 0.0831], ["N", 0.5825, 0.2654, 0.8269], ["O", 0.3568, 0.404, 0.9675], ["O", 0.194, 0.8981, 0.5386], ["O", 0.3544, 0.5485, 0.2424], ["Mg", 0.3289, 0.043, 0.0537], ["O", 0.0527, 0.3227, 0.4701], ["O", 0.8285, 0.6249, 0.0245], ["O", 0.799, 0.1713, 0.0092], ["O", 0.8437, 0.3264, 0.8489], ["B", 0.0116, 0.0625, 0.7342], ["Mg", 0.9808, 0.6107, 0.4227], ["O", 0.9463, 0.2277, 0.3167], ["B", 0.3592, 0.8094, 0.9317], ["Mg", 0.7957, 0.5848, 0.623], ["Mg", 0.3736, 0.8759, 0.5929], ["B", 0.3665, 0.1868, 0.2116], ["Mg", 0.4036, 0.6078, 0.5888], ["O", 0.4113, 0.5351, 0.7367], ["Mg", 0.9594, 0.201, 0.9364], ["O", 0.3449, 0.8092, 0.0512], ["Mg", 0.6105, 0.346, 0.2366], ["O", 0.1401, 0.5608, 0.3825], ["O", 0.8508, 0.3375, 0.4643], ["N", 0.9147, 0.8741, 0.6253], ["O", 0.6747, 0.8166, 0.3753], ["O", 0.7371, 0.1323, 0.6023], ["O", 0.8675, 0.9792, 0.2387], ["O", 0.0356, 0.1035, 0.6231], ["O", 0.4497, 0.2382, 0.2838], ["O", 0.3553, 0.4727, 0.4946], ["B", 0.186, 0.7853, 0.5753], ["B", 0.7634, 0.724, 0.0494], ["B", 0.0627, 0.0162, 0.0525], ["O", 0.9072, 0.093, 0.7917], ["Mg", 0.7423, 0.1683, 0.8415], ["Mg", 0.2587, 0.0003, 0.7968], ["O", 0.2816, 0.7185, 0.5473], ["Mg", 0.5293, 0.6316, 0.8217], ["Mg", 0.0455, 0.5902, 0.7375], ["O", 0.5157, 0.4672, 0.1445], ["N", 0.4965, 0.2666, 0.6134], ["O", 0.3948, 0.0097, 0.6951], ["O", 0.0917, 0.9931, 0.789], ["O", 0.686, 0.9693, 0.0779], ["B", 0.9101, 0.4156, 0.8063], ["Mg", 0.2068, 0.4046, 0.4188], ["Mg", 0.3448, 0.3753, 0.6394], ["Mg", 0.3954, 0.1228, 0.5712]]}, "structure_after_r2scan": {"lattice_angstrom": [[11.389, -0.125, 0.058], [-0.125, 11.416, -0.12], [0.058, -0.12, 11.737]], "sites_fractional": [["O", 0.504, 0.757, 0.5927], ["O", 0.0223, 0.8443, 0.2125], ["O", 0.4977, 0.0079, 0.0167], ["Mg", 0.7077, 0.9048, 0.2406], ["O", 0.1885, 0.3458, 0.2573], ["Mg", 0.7426, 0.4644, 0.4103], ["B", 0.6154, 0.7714, 0.6392], ["Mg", 0.496, 0.0744, 0.3232], ["Mg", 0.273, 0.2586, 0.9299], ["O", 0.9802, 0.9446, 0.9988], ["O", 0.1204, 0.0699, 0.3874], ["B", 0.1373, 0.6055, 0.9944], ["Mg", 0.8507, 0.0196, 0.0744], ["O", 0.337, 0.1112, 0.8958], ["B", 0.9479, 0.9023, 0.2829], ["Mg", 0.1069, 0.4934, 0.2291], ["O", 0.9582, 0.5636, 0.585], ["B", 0.571, 0.9823, 0.1022], ["O", 0.3363, 0.2304, 0.1084], ["Mg", 0.807, 0.8081, 0.487], ["B", 0.4634, 0.5633, 0.2052], ["O", 0.0897, 0.7135, 0.0293], ["O", 0.1532, 0.5861, 0.8788], ["O", 0.7196, 0.7728, 0.9565], ["O", 0.675, 0.8707, 0.605], ["B", 0.5414, 0.2663, 0.719], ["O", 0.1662, 0.5271, 0.0756], ["O", 0.0309, 0.1254, 0.0902], ["Mg", 0.4945, 0.08, 0.8298], ["O", 0.7681, 0.7613, 0.1618], ["O", 0.5327, 0.9468, 0.2101], ["O", 0.9663, 0.7485, 0.7956], ["B", 0.1174, 0.3366, 0.7976], ["Mg", 0.7879, 0.9711, 0.7047], ["Mg", 0.0857, 0.8427, 0.8993], ["O", 0.8631, 0.5229, 0.8029], ["O", 0.7413, 0.4235, 0.6357], ["O", 0.2824, 0.8133, 0.2845], ["Mg", 0.2734, 0.6615, 0.3643], ["Mg", 0.6879, 0.503, 0.0638], ["Mg", 0.2926, 0.4969, 0.848], ["Mg", 0.8089, 0.1389, 0.306], ["Mg", 0.6877, 0.6688, 0.2982], ["O", 0.0989, 0.7455, 0.6469], ["O", 0.6654, 0.6885, 0.7083], ["B", 0.9505, 0.297, 0.4081], ["Mg", 0.5785, 0.9056, 0.4699], ["N", 0.6654, 0.069, 0.405], ["O", 0.5304, 0.6646, 0.2232], ["O", 0.233, 0.352, 0.759], ["N", 0.7319, 0.492, 0.2356], ["N", 0.9509, 0.5671, 0.2493], ["Mg", 0.0284, 0.9627, 0.5128], ["O", 0.6059, 0.3663, 0.4082], ["Mg", 0.2567, 0.9663, 0.3663], ["N", 0.0237, 0.3994, 0.7497], ["B", 0.8455, 0.521, 0.2337], ["Mg", 0.9359, 0.3951, 0.596], ["Mg", 0.1062, 0.1835, 0.2492], ["Mg", 0.7062, 0.417, 0.8014], ["O", 0.1062, 0.2701, 0.8937], ["O", 0.2925, 0.2468, 0.5134], ["Mg", 0.1849, 0.8216, 0.1395], ["O", 0.6596, 0.0126, 0.818], ["O", 0.2688, 0.8405, 0.8673], ["O", 0.1756, 0.9752, 0.0622], ["Mg", 0.6102, 0.8912, 0.9223], ["O", 0.6607, 0.3263, 0.0517], ["O", 0.4709, 0.7799, 0.8871], ["O", 0.7813, 0.6284, 0.4534], ["Mg", 0.5205, 0.3743, 0.9614], ["Mg", 0.4416, 0.3358, 0.4363], ["O", 0.3319, 0.0771, 0.2395], ["O", 0.6168, 0.5145, 0.9097], ["B", 0.9851, 0.7973, 0.6865], ["Mg", 0.428, 0.7981, 0.1944], ["O", 0.4238, 0.9866, 0.4558], ["Mg", 0.1343, 0.1816, 0.5155], ["O", 0.706, 0.2004, 0.1955], ["Mg", 0.6721, 0.2992, 0.5463], ["O", 0.9364, 0.8728, 0.3943], ["Mg", 0.8223, 0.6741, 0.8619], ["Mg", 0.3088, 0.4159, 0.1292], ["B", 0.7069, 0.0931, 0.5066], ["Mg", 0.9532, 0.702, 0.1383], ["B", 0.7231, 0.2319, 0.0845], ["N", 0.5852, 0.2606, 0.8234], ["O", 0.3563, 0.404, 0.9634], ["O", 0.1899, 0.8964, 0.5332], ["O", 0.3498, 0.5578, 0.2432], ["Mg", 0.3309, 0.0514, 0.0522], ["O", 0.0486, 0.3249, 0.4744], ["O", 0.8282, 0.623, 0.0271], ["O", 0.7974, 0.1702, 0.0118], ["O", 0.8476, 0.3252, 0.858], ["B", 0.0138, 0.0602, 0.7378], ["Mg", 0.98, 0.6069, 0.4265], ["O", 0.952, 0.2334, 0.3108], ["B", 0.3599, 0.8052, 0.9341], ["Mg", 0.7911, 0.5869, 0.6202], ["Mg", 0.3713, 0.8775, 0.5862], ["B", 0.3661, 0.1905, 0.2121], ["Mg", 0.399, 0.6102, 0.5903], ["O", 0.4108, 0.5359, 0.7344], ["Mg", 0.96, 0.2005, 0.9391], ["O", 0.344, 0.7991, 0.0511], ["Mg", 0.6029, 0.346, 0.2362], ["O", 0.1392, 0.5628, 0.3837], ["O", 0.8447, 0.3327, 0.4545], ["N", 0.9147, 0.8681, 0.6254], ["O", 0.676, 0.8185, 0.3737], ["O", 0.7441, 0.1302, 0.6034], ["O", 0.8678, 0.9861, 0.2414], ["O", 0.0387, 0.101, 0.6289], ["O", 0.4512, 0.2423, 0.2835], ["O", 0.3549, 0.473, 0.4968], ["B", 0.1832, 0.7844, 0.5721], ["B", 0.7644, 0.724, 0.0507], ["B", 0.0644, 0.0153, 0.0515], ["O", 0.9081, 0.0905, 0.7949], ["Mg", 0.7452, 0.1658, 0.8447], ["Mg", 0.2613, 0.9967, 0.7984], ["O", 0.2799, 0.7186, 0.5426], ["Mg", 0.5321, 0.6293, 0.822], ["Mg", 0.0421, 0.5874, 0.7373], ["O", 0.5068, 0.4669, 0.1463], ["N", 0.5013, 0.2678, 0.6131], ["O", 0.3943, 0.0093, 0.6921], ["O", 0.0932, 0.9909, 0.7908], ["O", 0.6865, 0.9673, 0.0802], ["B", 0.915, 0.4127, 0.81], ["Mg", 0.2046, 0.409, 0.4203], ["Mg", 0.3488, 0.3762, 0.6391], ["Mg", 0.3953, 0.123, 0.5722]]}, "run_times": ["r²SCAN and HSE06 on the channel's crystal in our DFT code (4 atoms): 11 s on 16 vCPUs (Intel Xeon).", "melt, quench and vibrations of the glass with PET-MAD, 6 runs (134 atoms): 1,848 to 1,910 s each on 4 vCPUs (AMD EPYC).", "r²SCAN relaxation of the glass in our DFT code, 6 runs (134 atoms): 339 to 821 s each on 16 vCPUs (Intel Xeon).", "levels of the glass in our DFT code, once with HSE06 and twice with dielectric-dependent PBE0, 6 runs (134 atoms): 324 to 904 s each on 16 vCPUs (AMD EPYC, Intel Xeon).", "melt and quench of the insulator on the channel with PET-MAD, 10 runs (317 atoms): 910 to 1,846 s each on 16 vCPUs (AMD EPYC, Intel Xeon).", "r²SCAN relaxation of the stack in our DFT code, 10 runs (407 atoms): 368 to 1,564 s each on 16 vCPUs (Intel Xeon)."]}